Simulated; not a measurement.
{"formula": "CrN", "space_group": "Pmmn", "property": "the elastic constants, and the bulk, shear and Young's moduli", "method": {"name": "small strains, starting from the crystal as relaxed in rVV10", "program": "VASP 6.6.1", "run_in": "rVV10", "as_run": ["VASP strained the relaxed crystal, in rVV10."], "by_quantity": ["elastic constant C₁₁, elastic constant C₁₂, elastic constant C₁₃, elastic constant C₃₃, elastic constant C₄₄, elastic constant C₆₆: rVV10; in the listed cell's axes, as a mean over any domains of the calculated Pmmn structure"], "in_general": "The cell is strained slightly along each independent direction, its atoms are relaxed, and the elastic constants are read from the stresses, in the ground state's own method and magnetic order. The moduli are Hill's means for a dense polycrystal at 0 K. They say how a perfect crystal gives at first, and nothing of when it yields or breaks. Our DFT code, VASP or ABINIT gives the forces and stresses, and our own scripts fit the constants to them. Outside our DFT code they also relax the atoms, and they correct VASP's stress for its cutoff."}, "notes": ["VASP strained the relaxed crystal, in rVV10."], "values": {"bulk_modulus_in_GPa": 243, "shear_modulus_in_GPa": 148, "Young's_modulus_in_GPa": 369}, "structure": {"origin_choice": 2, "cell": {"a": 3.015, "b": 4.131, "c": 2.885}, "sites": [["Cr", "2a", 0.25, 0.25, 0.2073], ["N", "2b", 0.25, 0.75, 0.2817]], "relaxed_in": "rVV10", "starting_structure": "a measured one from the Crystallography Open Database"}, "notes_on_the_results": {"notes": ["Elastic constants in GPa (atoms relaxed under strains of about 2%, x along a and y in the plane of a and b): C₁₁ = 509, C₁₂ = 103, C₁₃ = 187, C₂₂ = 489, C₂₃ = 98.6, C₃₃ = 424, C₄₄ = 96.7, C₅₅ = 210, C₆₆ = 123.", "A polycrystal, by Hill's mean: bulk modulus 243 GPa, shear modulus 148 GPa, Young's modulus 369 GPa, Poisson's ratio 0.25."]}, "run_times": {"this_calculation": ["The learned potential PET-OMat, finite-difference Hessian to precondition DFT's relaxation, 7 runs (8 atoms): 8 to 10 s each on 4 vCPUs (AMD EPYC), summing to 60 s.", "VASP, rVV10 relaxation in a fixed cell for the elastic constants, 7 runs (8 atoms, 4,224 k-points, spin-polarised): from 42 min (4 steps) to 4.8 h (7 steps) on 16 vCPUs, summing to 22 h.", "Together these used 351 vCPU-hours."]}}